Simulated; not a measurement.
{"formula": "HfNi2B4", "space_group": "Immm", "property": "orbital make-up of the electronic states", "method": {"name": "r²SCAN, with Löwdin's projections of the states", "program": "our DFT code", "known_error": "In our tests on 61 crystals, our DFT code and VASP agreed within 0.05 eV on a centre and 1 point on a share nine times in ten, but another choice of orbitals often changes a share by 10 to 60% of itself, and typically moves a centre by 0.1 eV, or by 0.3 for an early metal's d and 0.7 for a metal's p."}, "notes": ["Our DFT code projects the states on free atoms' orbitals, made orthogonal by Löwdin's method, and our own script averages over energy, so counts and shares are approximate.", "A shell's centre is the mean energy of the middle 80% of its filled states, over all its element's atoms, and its marks are the means around their 10% and 90% points. Its count includes its share of the bonds, so a formally empty shell has one too.", "Energies are from the Fermi level, and states are counted down to −12 eV, or −17 for Hf 5d and B 2p. A shell may have gaps between its marks, so its centre is a mean and needn't be a level. Weight in a distant band can pull a mark far out, and the centre too.", "Densities of states are of both spins, and are converged to about 5%, except beside narrow peaks and in dips. Those at the Fermi level are averaged over about 0.1 eV, so beside a steep edge they take in its tail.", "The rest of the states lies in shells that aren't named, such as most elements' outer s, or in no orbital, as between the atoms. Most metals' empty p shells aren't projected on, so their neighbours' counts and shares take in part of that weight.", "These states are calculated without spin–orbit coupling, which would split Hf 5d."], "caution": "The crystal's structure or ground state is in some doubt; see the notes after the results.", "structure": {"cell": {"a": 3.055, "b": 3.262, "c": 12.513}, "sites": [["Hf", "2a", 0, 0, 0], ["Ni", "4j", 0.5, 0, 0.1905], ["B", "4i", 0, 0, 0.425], ["B", "4j", 0.5, 0, 0.3528]], "relaxed_in": "r²SCAN", "starting_structure": "a calculated one from the Alexandria database"}, "values": {"filled_shells": {"Hf 5d": {"electrons_per_atom": 3.1, "centre_eV": -4.52, "lower_mark_eV": -10.4, "upper_mark_eV": -0.8}, "Ni 3d": {"electrons_per_atom": 8.7, "centre_eV": -2.71, "lower_mark_eV": -4.7, "upper_mark_eV": -1.2}, "B 2p": {"electrons_per_atom": 2.6, "centre_eV": -5.16, "lower_mark_eV": -9.7, "upper_mark_eV": -1.9}}, "states_at_the_fermi_level_per_eV_per_atom": 0.4, "mean_states_per_eV_per_atom_in_ranges_from_the_fermi_level": {"−1.5 to 0 eV": 0.39, "−0.3 to 0 eV": 0.37, "0 to 0.3 eV": 0.39, "0 to 1.5 eV": 0.29}, "shares_at_the_fermi_level_percent": {"Ni 3d": 55, "B 2p": 28, "Hf 5d": 12, "the rest": 6}, "states_at_the_fermi_level_per_eV_per_atom_of_its_element": {"Hf 5d": 0.33, "Ni 3d": 0.77, "B 2p": 0.2}}, "ground_state": {"method": "r²SCAN", "program": "our DFT code", "energy_above_hull_meV_per_atom": 106, "magnetic_order": "ferromagnetic", "kind_of_order_is_decided_in_this_method": false}, "notes_on_the_results": {"notes": ["Within 1.5 eV of the Fermi level the density of states, per eV and atom and averaged over about 0.1 eV, is highest (1.13) at the lower end of that range. Within 1.5 eV of the Fermi level it is lowest (0.18) at +0.95 eV.", "The remaining notes are on the crystal's structure and ground state.", "The magnetic order is undecided, since the lowest states are too close to rank with confidence. DFT often gives a metal weak moments that the real one lacks, so this one's may not be real."]}, "run_times": {"this_property": ["Our DFT code, r²SCAN single point with density of states (7 atoms, 12×12×12 k-mesh, 22×22×22 k-mesh for the density of states, spin-polarised): 2.3 min on 16 vCPUs (Intel Xeon)."]}}